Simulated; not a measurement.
{"formula": "La4Ni3O8", "space_group": "I4/mmm", "property": "a calculation that gave no result", "of": {"calculation": "spin-polarised G₀W₀", "settings": {"start": "r²SCAN"}}, "method": {"name": "spin-polarised G₀W₀, for the crystal as relaxed in r²SCAN+U (U = 2.4 eV on Ni)", "program": "VASP 6.6.1"}, "notes": ["The remaining notes are on the crystal's structure and ground state.", "In our tests on oxides, the gap in r²SCAN with a U missed measured ones by 0.5 eV on average, and was about as often too wide as too narrow.", "r²SCAN+U can choose the wrong magnetic order, or give one to a crystal that really has none."], "caution": "The crystal's structure or ground state is in some doubt; see the notes after the results.", "structure": {"cell": {"a": 4.029, "c": 25.662}, "sites": [["La", "4e", 0, 0, 0.2992], ["La", "4e", 0, 0, 0.4339], ["Ni", "2a", 0, 0, 0], ["Ni", "4e", 0, 0, 0.1193], ["O", "4c", 0, 0.5, 0], ["O", "4d", 0, 0.5, 0.25], ["O", "8g", 0, 0.5, 0.1251]], "relaxed_in": "r²SCAN+U (U = 2.4 eV on Ni)", "starting_structure": "a measured one from the Crystallography Open Database"}, "ground_state": {"method": "r²SCAN+U", "program": "our DFT code", "energy_above_hull_meV_per_atom": 123, "magnetic_order": "antiferromagnetic"}, "notes_on_the_results": {"notes": ["In so large a cell the basis's effect is found with parallel spins, and with those r²SCAN+U left no gap.", "The remaining notes are on the crystal's structure and ground state.", "The lowest calculated mixture of competing phases rests on the fitted energy of Ni, with which that metal's compounds are usually off by 0.1 eV for each of its atoms, and seldom by over 0.3. Alloys and other metal-rich compounds of Ni are left out in r²SCAN+U, and one of them might lower the mixture."]}, "run_times": {"this_calculation": ["VASP, ground state for G₀W₀, unfinished, 2 runs (15 atoms, 9 k-points): 2.5 to 2.8 min each on 16 vCPUs."]}}